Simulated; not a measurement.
{"formula": "V3SiB4", "space_group": "Pmmm", "property": "Bader charges", "method": {"name": "r²SCAN, with Bader's analysis of the density", "program": "our DFT code", "known_error": "In our tests on over 100 crystals, our DFT code's and VASP's mean charges of an element differed by 0.01 e in the median, and by about 0.3 e at most, in perchlorates, where our DFT code's match a calculation with all the electrons."}, "notes": ["Sites are numbered by element in the order of the structure's list, and are given only where an element's atoms differ by 0.05 e or more.", "A Bader charge is not an oxidation state: in a salt it's usually smaller, and in an alloy it also counts how the atoms share the space.", "Our own script averages the atoms' charges, and gives any maximum of the density on a bond between two like atoms of a non-metal or metalloid to those atoms.", "Electrons between the atoms, as in an electride, count as an atom's unless the density has a maximum there."], "caution": "The crystal's structure or ground state is in some doubt; see the notes after the results.", "values": {"mean_charges_e": {"V": 1.13, "Si": 0.1, "B": -0.88}, "charges_of_unlike_sites_e": {"V1": 1.32, "V2": 1.04, "B1": -1.06, "B2": -0.7}, "mean_basin_volumes_Å3": {"V": 8.5, "Si": 12.3, "B": 8.2}}, "structure": {"cell": {"a": 2.967, "b": 3.051, "c": 7.805}, "sites": [["V", "1a", 0, 0, 0], ["V", "2s", 0.5, 0, 0.3154], ["Si", "1g", 0, 0.5, 0.5], ["B", "2r", 0, 0.5, 0.2267], ["B", "2t", 0.5, 0.5, 0.1114]], "relaxed_in": "r²SCAN", "starting_structure": "a calculated one from the Open Quantum Materials Database"}, "ground_state": {"method": "r²SCAN", "program": "our DFT code", "energy_above_hull_meV_per_atom": 90, "magnetic_order": "antiferromagnetic", "kind_of_order_is_decided_in_this_method": false}, "notes_on_the_results": {"notes": ["The remaining notes are on the crystal's structure and ground state.", "The magnetic order is undecided, since the lowest states are too close to rank with confidence. Only some starts reach its moments, and DFT often gives such a metal moments that the real one lacks, so this one's may not be real."]}, "run_times": {"this_property": ["Our DFT code, r²SCAN single point with Bader charges (16 atoms, 648 k-points, spin-polarised): 16 s on 16 vCPUs (AMD EPYC)."]}}